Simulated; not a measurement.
{"formula": "Rb4As2Se5", "space_group": "Cm", "property": "effective masses", "method": {"name": "r²SCAN+rVV10 without spin–orbit coupling or phonons, as the bare bands' conductivity masses, averaged over each edge's carriers at 300 K", "program": "The DFT code and BoltzTraP2 26.3.1", "known_error": "We have no test on bands as narrow as its holes', whose masses depend strongly on the functional, and whose real carriers often hop as small polarons, while in our tests the electrons' masses of 12 semiconductors were 8% off HSE06's."}, "notes": ["A carrier's mass is the harmonic mean over directions.", "The distance to the next band is the least at one k-point, among the states within 0.1 eV of the edge.", "Coordinates of k are in the reciprocal axes of the conventional cell.", "The remaining notes are on the crystal's structure and ground state.", "The gap in r²SCAN+rVV10 is typically 20 to 30% too narrow, by our tests."], "values": {"electron_mass_mₑ": 0.99, "electron_masses_by_direction_mₑ": {"along b": 0.6, "at 18° from [101]": 0.98, "at 8° from [10−1]": 3.0}, "electron_density_of_states_mass_mₑ": 1.8, "effective_density_of_conduction_states_at_300_K_per_cm3": 5.9e+19, "conduction_bottom_at": "near k = (0.82, 0, 0.2)", "distance_to_the_next_conduction_band_eV": 0.11, "hole_mass_mₑ": 3.1, "hole_masses_by_direction_mₑ": {"along b": 2.1, "at 14° from the normal to the ab plane": 2.8, "at 14° from a": 6.4}, "hole_density_of_states_mass_mₑ": 6.3, "effective_density_of_valence_states_at_300_K_per_cm3": 4e+20, "valence_top_at": "near k = (1, 0.09, −0.5)", "distance_to_the_next_valence_band_eV": 0.0}, "structure": {"cell": {"a": 11.124, "b": 7.94, "c": 9.468, "beta": 106.3}, "sites": [["Rb", "2a", 0, 0, 0], ["Rb", "2a", 0.1314, 0, 0.5921], ["Rb", "2a", 0.3533, 0, 0.341], ["Rb", "2a", 0.6767, 0, 0.6265], ["As", "2a", 0.4524, 0, 0.8667], ["As", "2a", 0.7096, 0, 0.2527], ["Se", "2a", 0.6803, 0, 0.9861], ["Se", "4b", 0.0933, 0.2647, 0.2924], ["Se", "4b", 0.4284, 0.2285, 0.7001]], "relaxed_in": "r²SCAN+rVV10", "starting_structure": "a calculated one from the Alexandria database"}, "ground_state": {"method": "r²SCAN+rVV10", "program": "dft", "energy_above_hull_meV_per_atom": 32, "magnetic_order": "none"}, "notes_on_the_results": {"notes": ["The remaining notes are on the crystal's structure and ground state.", "The crystal lies 32 meV per atom above another structure of this formula, one built by analogy with a form of K₄As₂Se₅, in space group P2_1/c."]}, "run_times": {"this_property": ["r²SCAN+rVV10 single point with band energies, 5 runs (11 atoms, 30 k-points): from 15 s (bands at 46 k-points) to 2.9 min (bands at 285 k-points) on 16 vCPUs, summing to 4.9 min.", "r²SCAN+rVV10 single point with band energies (11 atoms, 30 k-points, bands at 2 k-points): 31 s on 4 vCPUs (Intel Xeon).", "BoltzTraP2, band interpolation and Boltzmann transport (11 atoms, 7 bands, 556 irreducible k-points): 5 s on 4 vCPUs (Intel Xeon).", "Together these used 81 vCPU-minutes."]}}